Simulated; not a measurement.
{"material": "amorphous SiO₂/largely crystalline HfO₂ with an oxide layer of 75% Ca and 25% Mg", "family": "dipole layers between amorphous silica and largely crystalline hafnia", "design": {"dopant": "Ca", "codopant": "Mg", "share": 25}, "added_cations_1e14_per_cm2": {"Ca": 5.44, "Mg": 1.81}, "method": "Learned potentials made this structure. NEP89 quenched the two films, and PET-MAD relaxed them, and then, with every mass set to 25 u, melted the middle of the stack at 5000 K, held it at 3200 K for 4.5 ps, cooled it to 1400 K in 9 ps and then to 100 K, and relaxed it. r²SCAN at 500 eV (PAW, Γ point, dipole correction) then relaxed it for up to 12 steps, towards 0.12 eV/Å. Atoms tagged 0 stayed where the potentials put them, and those tagged 2 moved as one body. The undoped stacks' and crystalline oxides' values were calculated beforehand in the DFT code, with the same PAW files. A threshold shift is the vacuum step of a blank, which is the same stack with a layer of HfO₂, less this stack's.", "check_against_measurements": "This method missed its check: for six elements, differences between mean shifts were 0.32 V off, where 0.25 was allowed and predicting no change gives 0.44. That supports a large change's direction, and not its size. The other quantities are unchecked. No measured shift was compared for Ca.", "limits": "There is no silicon channel, gate metal or fixed charge, and the layer was put at the interface by hand. The potentials have no explicit long-range electrostatics. PET-MAD's energies favour large dipoles more than r²SCAN's do, so it probably exaggerates differences between layers. The slab's free faces can set its gap. The melt's height is fixed by an assumed volume for each oxide, which the added thickness mostly repeats.", "note": "This is one small glass. Its step scatters from glass to glass by 0.6 to 1.2 V, depending on the layer, so only the mean of many is a prediction. A state's shares are as the DFT code divides it among the atoms, and another division would give other shares.", "zero_of_the_shifts": "The blank only adds HfO₂ to HfO₂, which should shift nothing, yet its vacuum step lies 0.26 ± 0.05 V from that of the stack with no layer, for an unknown cause. So the zero of these shifts is unsure by about that much, and those from the blank were mostly more negative than the measured ones.", "threshold_shift_of_all_cells_V": {"mean": -0.756, "standard_error": 0.079, "cells": 127, "mean_from_the_stack_with_no_layer": -0.495}, "r2SCAN": {"vacuum_step_hafnia_less_silica_eV": -2.046, "slab_gap_eV": 3.588, "highest_filled_state_shares": {"O": 0.93, "Si": 0.04, "Hf": 0.0, "Ca": 0.02, "Mg": 0.0}, "lowest_empty_state_shares": {"O": 0.4, "Si": 0.01, "Hf": 0.55, "Ca": 0.04, "Mg": 0.0}, "threshold_shift_V": 0.255, "largest_force_left_eV_per_angstrom": 0.093, "dopants": {"Ca": {"effective_coordination_number": 4.34, "oxygen_bond_angstrom": 2.324, "share_of_its_oxygens_on_Si": 0.52, "share_of_its_oxygens_on_Hf": 0.64}, "Mg": {"effective_coordination_number": 4.88, "oxygen_bond_angstrom": 2.051, "share_of_its_oxygens_on_Si": 0.67, "share_of_its_oxygens_on_Hf": 0.44}}, "Si_O_Si_bridges": 40, "oxygens_on_one_Si": 16, "O_O_bonds": 0}, "structure_from_the_learned_potentials": {"cell_angstrom": [10.5, 10.5, 29.0], "elements": "O O Si O Si O Si O O O O Si O Si O O Si O O O O O O Si O O O O Si O O O Si Si Si O O Si O O Si O Si O O Si Si O O Si O Si Si O Si Si O O O O O O O O O O O Si O O Si Si Hf O O Hf O Hf Hf O O O O O O Hf O Hf O O O O O Hf Hf O Hf Hf O O Hf Hf O O Hf Hf Hf O O Hf O Hf O O O O O O Hf Hf O O O Hf O Hf O O O O O O O O O O O O Hf O O O Hf Hf Ca Ca O O O Ca Mg O Ca Ca O O O Mg O Ca", "tags": "1110001100010010101011111100111101111010010011000101000010111001101101012222221122122222112122221221112112112121112222121212112111211111211211211111111111111111", "positions_angstrom": [[7.367, 2.952, 10.846], [3.724, 5.528, 10.374], [0.411, 2.488, 13.232], [10.055, 2.446, 9.271], [4.059, 4.326, 6.321], [10.076, 6.903, 8.113], [4.054, 6.164, 11.829], [5.133, 1.524, 13.25], [9.13, 8.247, 6.234], [6.52, 6.773, 8.076], [8.006, 0.011, 6.166], [4.253, 8.773, 10.713], [5.602, 4.932, 6.255], [1.937, 6.441, 6.013], [1.172, 7.388, 10.038], [5.473, 0.71, 6.904], [4.727, 5.354, 18.56], [7.048, 4.171, 8.308], [7.908, 6.799, 16.045], [9.766, 10.467, 8.019], [9.069, 0.401, 10.511], [5.303, 8.014, 9.812], [3.266, 9.641, 9.797], [2.944, 0.723, 9.73], [4.918, 3.35, 9.652], [8.251, 5.893, 12.336], [3.003, 5.303, 5.475], [2.064, 6.485, 7.638], [9.342, 10.43, 12.018], [10.312, 0.982, 12.942], [2.112, 3.543, 9.73], [10.194, 3.937, 17.51], [3.913, 1.186, 6.748], [7.024, 6.384, 11.454], [6.51, 3.797, 9.822], [5.093, 9.734, 11.766], [3.491, 5.33, 13.036], [9.46, 9.825, 6.529], [5.631, 6.725, 12.286], [7.665, 1.368, 8.361], [1.809, 9.397, 6.27], [7.714, 7.59, 10.437], [6.841, 5.403, 7.252], [6.835, 9.361, 8.28], [10.166, 9.086, 12.216], [0.885, 2.6, 10.204], [6.793, 7.977, 9.135], [0.389, 10.054, 5.745], [3.007, 0.001, 6.038], [4.221, 0.524, 12.387], [3.948, 2.685, 6.029], [3.571, 4.236, 9.393], [1.074, 7.456, 8.474], [0.328, 6.162, 5.708], [9.141, 1.09, 9.035], [9.542, 6.713, 6.586], [6.244, 3.409, 14.488], [3.537, 4.511, 7.802], [3.749, 1.322, 11.043], [7.076, 0.866, 15.02], [9.93, 3.256, 14.298], [3.166, 1.264, 8.193], [1.465, 8.93, 7.833], [3.188, 10.179, 13.298], [3.488, 7.741, 11.755], [2.218, 7.992, 5.508], [4.61, 1.778, 15.791], [7.532, 9.967, 14.296], [8.254, 5.712, 6.473], [1.424, 1.06, 10.174], [6.946, 0.243, 7.41], [5.821, 1.875, 14.752], [9.822, 8.866, 23.088], [2.818, 2.369, 21.519], [8.067, 4.773, 23.514], [8.071, 0.959, 21.999], [9.817, 2.371, 21.516], [4.569, 0.959, 22.002], [1.266, 5.325, 18.321], [8.158, 1.167, 19.913], [2.819, 7.617, 21.502], [1.07, 10.011, 23.52], [9.733, 1.15, 17.828], [8.073, 10.015, 23.52], [9.821, 5.09, 21.7], [6.321, 8.868, 23.092], [6.319, 10.344, 21.71], [1.072, 6.204, 21.982], [6.664, 1.334, 17.866], [8.221, 3.65, 19.36], [4.567, 10.014, 23.525], [8.032, 6.501, 19.663], [9.825, 7.617, 21.5], [2.821, 3.622, 23.1], [6.32, 3.626, 23.096], [8.068, 2.329, 23.471], [2.64, 2.433, 19.285], [9.819, 3.623, 23.098], [9.822, 10.344, 21.704], [6.539, 9.06, 17.568], [2.238, 7.314, 15.928], [9.541, 7.814, 15.985], [4.572, 2.327, 23.476], [1.801, 2.037, 17.327], [6.3, 7.862, 19.316], [1.07, 0.958, 21.998], [9.86, 2.585, 19.322], [0.961, 6.489, 19.913], [1.07, 7.568, 23.458], [9.723, 7.757, 19.381], [1.071, 4.767, 23.516], [0.818, 3.272, 15.992], [3.296, 4.505, 18.485], [3.986, 7.692, 15.211], [6.32, 5.09, 21.694], [8.073, 7.575, 23.453], [6.316, 2.37, 21.515], [2.822, 5.087, 21.702], [2.831, 8.365, 19.485], [8.071, 6.208, 21.98], [2.578, 7.069, 17.91], [4.572, 4.771, 23.516], [1.41, 9.209, 16.253], [2.82, 8.866, 23.09], [0.861, 9.051, 19.47], [8.041, 10.413, 18.24], [1.066, 2.324, 23.473], [4.713, 8.97, 19.659], [8.911, 9.455, 14.996], [8.021, 9.022, 19.702], [6.322, 7.62, 21.501], [5.836, 4.188, 18.526], [5.504, 6.51, 17.646], [2.844, 10.126, 18.403], [0.496, 3.126, 11.728], [10.236, 6.623, 17.653], [4.574, 7.574, 23.453], [0.586, 7.299, 14.753], [6.506, 2.529, 19.417], [2.82, 10.342, 21.706], [1.832, 4.968, 16.147], [9.572, 9.086, 17.654], [4.571, 6.206, 21.981], [0.923, 10.376, 17.901], [4.769, 0.232, 17.453], [1.073, 9.67, 13.89], [6.422, 5.304, 10.458], [6.326, 8.91, 14.45], [1.085, 1.205, 19.809], [10.063, 7.084, 11.376], [6.077, 7.68, 16.057], [1.755, 2.479, 14.166], [7.968, 5.178, 17.708], [7.859, 3.687, 12.918], [4.638, 6.311, 19.889], [4.516, 1.735, 19.635], [1.088, 3.763, 19.62], [4.616, 8.529, 13.521], [7.896, 10.378, 12.76], [3.818, 3.685, 14.374]]}, "structure_after_r2SCAN": {"cell_angstrom": [10.5, 10.5, 29.0], "elements": "O O Si O Si O Si O O O O Si O Si O O Si O O O O O O Si O O O O Si O O O Si Si Si O O Si O O Si O Si O O Si Si O O Si O Si Si O Si Si O O O O O O O O O O O Si O O Si Si Hf O O Hf O Hf Hf O O O O O O Hf O Hf O O O O O Hf Hf O Hf Hf O O Hf Hf O O Hf Hf Hf O O Hf O Hf O O O O O O Hf Hf O O O Hf O Hf O O O O O O O O O O O O Hf O O O Hf Hf Ca Ca O O O Ca Mg O Ca Ca O O O Mg O Ca", "tags": "1110001100010010101011111100111101111010010011000101000010111001101101012222221122122222112122221221112112112121112222121212112111211111211211211111111111111111", "positions_angstrom": [[7.407, 2.881, 10.77], [3.753, 5.545, 10.404], [0.383, 2.466, 13.05], [10.055, 2.446, 9.271], [4.059, 4.326, 6.321], [10.076, 6.903, 8.113], [4.08, 6.23, 11.834], [5.355, 1.616, 13.027], [9.13, 8.247, 6.234], [6.52, 6.773, 8.076], [8.006, 0.011, 6.166], [4.26, 8.799, 10.626], [5.602, 4.932, 6.255], [1.937, 6.441, 6.013], [1.193, 7.344, 10.041], [5.473, 0.71, 6.904], [4.749, 5.31, 18.152], [7.048, 4.171, 8.308], [7.982, 6.799, 15.671], [9.766, 10.467, 8.019], [9.093, 0.344, 10.447], [5.258, 7.984, 9.733], [3.215, 9.659, 9.789], [2.946, 0.746, 9.71], [4.939, 3.393, 9.662], [8.318, 5.97, 12.366], [3.003, 5.303, 5.475], [2.064, 6.485, 7.638], [9.367, 10.365, 11.929], [10.359, 0.95, 12.777], [2.136, 3.578, 9.704], [10.19, 3.948, 17.2], [3.913, 1.186, 6.748], [7.087, 6.426, 11.465], [6.54, 3.788, 9.813], [5.18, 9.776, 11.597], [3.451, 5.474, 13.072], [9.46, 9.825, 6.529], [5.66, 6.766, 12.27], [7.665, 1.368, 8.361], [1.809, 9.397, 6.27], [7.679, 7.63, 10.447], [6.841, 5.403, 7.252], [6.835, 9.361, 8.28], [10.194, 9.037, 12.159], [0.902, 2.638, 10.139], [6.793, 7.977, 9.135], [0.389, 10.054, 5.745], [3.007, 0.001, 6.038], [4.395, 0.607, 12.236], [3.948, 2.685, 6.029], [3.599, 4.271, 9.392], [1.074, 7.456, 8.474], [0.328, 6.162, 5.708], [9.141, 1.09, 9.035], [9.542, 6.713, 6.586], [6.261, 3.538, 14.406], [3.537, 4.511, 7.802], [3.822, 1.382, 10.936], [7.164, 1.0, 14.85], [9.876, 3.203, 14.11], [3.166, 1.264, 8.193], [1.465, 8.93, 7.833], [3.382, 10.309, 13.205], [3.519, 7.812, 11.732], [2.218, 7.992, 5.508], [4.617, 1.806, 15.528], [7.549, 10.064, 14.158], [8.254, 5.712, 6.473], [1.447, 1.106, 10.2], [6.946, 0.243, 7.41], [5.886, 1.981, 14.573], [9.83, 8.847, 22.672], [2.826, 2.35, 21.103], [8.075, 4.754, 23.098], [8.079, 0.939, 21.583], [9.824, 2.352, 21.1], [4.577, 0.939, 21.586], [1.293, 5.299, 17.949], [8.18, 1.135, 19.499], [2.827, 7.597, 21.086], [1.078, 9.991, 23.104], [9.753, 1.141, 17.404], [8.081, 9.996, 23.104], [9.828, 5.07, 21.284], [6.329, 8.848, 22.676], [6.327, 10.324, 21.294], [1.08, 6.185, 21.566], [6.643, 1.259, 17.495], [8.213, 3.6, 18.945], [4.575, 9.995, 23.109], [8.052, 6.471, 19.241], [9.833, 7.598, 21.084], [2.829, 3.603, 22.684], [6.328, 3.606, 22.679], [8.076, 2.31, 23.055], [2.659, 2.407, 18.894], [9.826, 3.604, 22.682], [9.83, 10.324, 21.288], [6.575, 9.008, 17.197], [2.257, 7.157, 15.483], [9.63, 7.795, 15.594], [4.579, 2.308, 23.06], [1.817, 1.988, 16.975], [6.327, 7.834, 18.916], [1.078, 0.938, 21.582], [9.867, 2.564, 18.927], [0.993, 6.482, 19.508], [1.078, 7.549, 23.042], [9.739, 7.73, 18.976], [1.078, 4.748, 23.1], [0.77, 3.2, 15.718], [3.323, 4.453, 18.073], [4.001, 7.723, 14.95], [6.328, 5.071, 21.278], [8.081, 7.555, 23.037], [6.323, 2.35, 21.099], [2.83, 5.068, 21.286], [2.841, 8.294, 19.05], [8.079, 6.188, 21.564], [2.61, 6.994, 17.479], [4.58, 4.752, 23.1], [1.322, 9.04, 15.861], [2.828, 8.846, 22.674], [0.89, 9.019, 19.101], [8.066, 10.378, 17.83], [1.074, 2.305, 23.056], [4.717, 8.92, 19.232], [8.896, 9.529, 14.87], [8.034, 9.001, 19.316], [6.33, 7.601, 21.085], [5.84, 4.132, 18.12], [5.55, 6.447, 17.242], [2.845, 10.01, 17.916], [0.446, 3.215, 11.62], [10.303, 6.614, 17.238], [4.582, 7.554, 23.037], [0.598, 7.188, 14.258], [6.502, 2.474, 19.01], [2.828, 10.322, 21.29], [1.846, 4.894, 15.788], [9.611, 9.047, 17.316], [4.578, 6.187, 21.565], [0.925, 10.306, 17.518], [4.785, 0.108, 17.041], [1.277, 9.723, 13.599], [6.515, 5.254, 10.551], [6.318, 9.044, 14.305], [1.103, 1.164, 19.396], [10.392, 6.918, 11.701], [6.152, 7.635, 15.716], [1.745, 2.459, 13.943], [7.955, 5.128, 17.286], [7.846, 3.726, 12.769], [4.642, 6.268, 19.473], [4.518, 1.669, 19.261], [1.119, 3.733, 19.251], [4.678, 8.634, 13.352], [7.907, 10.394, 12.617], [3.762, 3.732, 14.35]]}, "run_times": ["melt and quench of 2 cells with the learned potential PET-MAD, 64 runs (160 atoms): 1,933 to 5,438 s each on 4 vCPUs (AMD EPYC, Intel Xeon).", "r²SCAN relaxation, 127 runs (160 atoms): 93 to 488 s each on 16 vCPUs (AMD EPYC, Intel Xeon).", "HSE06 single point, 4 runs (160 atoms): 426 to 916 s each on 16 vCPUs (AMD EPYC, Intel Xeon)."]}